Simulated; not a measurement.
{"property": "binding energies and charge levels of a defect pair", "host": "monoclinic HfO₂", "formula": "HfO2", "space_group": "P2_1/c", "defect": "La on a site of Hf next to W on a site of Hf", "symbol": "La_Hf–W_Hf", "method": "The defects' values and the gaps are calculated by DFT, and not measured. The main ones are the hybrid HSE06's, with PBE0's and r²SCAN's beside them where those were obtained. The program is the DFT code, a plane-wave PAW code, at 420 eV, with one mean-value k-point in each supercell. In every functional the cell is held at r²SCAN's lattice, and the host's sites and the distances between them are r²SCAN's. At each charge r²SCAN relaxed many starts in the small cell (sites, bonds made or broken, spins and random moves), and the best of those in the main cell. HSE06 then relaxed the best few at the charges that might be stable, with further starts where a carrier might settle on one atom. PBE0, whose gap is wider, relaxed HSE06's lowest states again. Charged cells have Kumagai and Oba's correction (Phys. Rev. B 89, 195205), by our own code, with the static permittivity. Band edges are the perfect crystal's in the same functional, a hybrid's from a coarse mesh plus r²SCAN's change to a fine one, and they aren't shifted to the measured gap. As a check of the size, r²SCAN's lowest structures were relaxed again in the large cell. There is no spin–orbit coupling, dispersion term or vibrational energy. Each run's spin is collinear and fixed. Open shells with no net spin were tried only on dangling bonds in a covalent crystal, or where some moments had turned over by themselves. Holes on separate anions were mostly tried only with parallel spins, so their net spin is undecided.", "known_error": "Against 60 measured levels of pairs, most of them in Si and none a deep one in an oxide, this method's HSE06 missed by 0.09 eV on average and by at most 0.42, so close levels or spins may be in the wrong order, and 14 of the 60 came out metastable or at or beyond a band's edge. Against 18 measured binding energies HSE06 missed by 0.21 eV on average and by at most 0.74, nearly always binding too strongly. Other functionals' values weren't checked against measurements. Levels in wide-gap oxides and nitrides are probably less sure, since they move with the share of exact exchange. The large cell moved about 95% of r²SCAN's levels and bindings by 0.09 eV or less, though it tends to move a layered host's further. Searching 61 defects again, with three times the random moves, found a lower state in HSE06 for 5 of them, by 0.2 to 0.5 eV, and at 7 of 183 stable charges.", "definitions": "The two parts are nearest neighbours of their kinds of site, and an interstitial lies beside its partner or on an atom beside it. A binding energy is the separate parts' energy less the pair's, so it's positive where they attract. At a fixed charge the parts share it in the cheapest way that their counted states allow, which may leave a hole (h⁺) or an electron (e⁻) to the crystal. At a given Fermi level each has its own stable charge, and electrons come and go at that level. A neutral defect is the lowest of its neutral state and its charged ones with their carriers given to the crystal, at the band's edge or self-trapped. Each charge has the lowest sites, shape and spin that were found for it, so a level may join states on unlike sites. Levels are thermodynamic. Stable charges, structures and unlabelled values are HSE06's. A level at or just beyond an edge is of a localised state, and may lie inside the real gap, above all where HSE06's is too narrow. Another functional's values are for the same charges, from its own valence band, and may lie outside its own gap. They're left out where no such state was obtained in it, or its lowest isn't counted. A state isn't counted if a carrier has over 30% of its weight spread on the far half of the atoms, so shallow, hydrogen-like levels are missing, and such a donor or acceptor shows as charged across the gap. Nor is one in which the host breaks down at an extreme charge, by joining its anions with more holes than the parts bring or by further atoms leaving their sites, though most that have a milder charge's shape do count, as do most pairs with v_O at +2. Such states weren't searched in full. A state's energy is its cell's less the perfect cell's, with its electrons exchanged at the valence band's top and no reservoir for its atoms. Its nearest atoms are in Å from its middle. An atom's moment is the spin in its share of the cell, which can be a neighbour's dangling bond's. A small v is a vacancy.", "notes_with_values_in_HSE06_unless_they_name_another_method": ["Some of these results are doubtful; see the notes after them."], "band_gap_eV": {"HSE06": 5.69, "PBE0": 6.45, "r2SCAN": 4.59}, "binding_energies": {"at_fixed_charge": [{"reaction": "La_Hf(0) + W_Hf(+2) → La_Hf–W_Hf(+2)", "binding_eV": {"HSE06": 0.39, "PBE0": 0.39, "r2SCAN": 0.36, "r2SCAN_in_the_large_cell": 0.41}}, {"reaction": "La_Hf(-1) + W_Hf(+2) → La_Hf–W_Hf(+1)", "binding_eV": {"HSE06": 0.73, "PBE0": 0.73, "r2SCAN": 0.69, "r2SCAN_in_the_large_cell": 0.68}}, {"reaction": "La_Hf(-1) + W_Hf(+1) → La_Hf–W_Hf(0)", "binding_eV": {"HSE06": 0.42, "PBE0": 0.42, "r2SCAN": 0.41, "r2SCAN_in_the_large_cell": 0.4}}, {"reaction": "La_Hf(-1) + W_Hf(0) → La_Hf–W_Hf(-1)", "binding_eV": {"HSE06": 0.16, "PBE0": 0.15, "r2SCAN": 0.16, "r2SCAN_in_the_large_cell": 0.16}}, {"reaction": "La_Hf(-1) + W_Hf(-1) → La_Hf–W_Hf(-2)", "binding_eV": {"HSE06": 0.03, "PBE0": 0.03, "r2SCAN": 0.04, "r2SCAN_in_the_large_cell": 0.02}}, {"reaction": "La_Hf(-1) + W_Hf(-3) → La_Hf–W_Hf(-4)", "binding_eV": {"HSE06": 0.02, "PBE0": 0.01, "r2SCAN": 0.25, "r2SCAN_in_the_large_cell": 0.23}}], "by_fermi_level_in_HSE06": [{"fermi_level": "the host's own trapped hole's", "reaction": "La_Hf(+2) + W_Hf(+2) + 2 e⁻ → La_Hf–W_Hf(+2)", "doubt": "Undecided, since in HSE06 it would move by -0.3 eV with the rearranged states that aren't counted.", "binding_eV": {"HSE06": 0.05}}, {"fermi_level": "mid-gap", "reaction": "La_Hf(-1) + W_Hf(+1) → La_Hf–W_Hf(+1) + e⁻", "binding_eV": {"HSE06": 0.67}}, {"fermi_level": "the conduction band's bottom", "reaction": "La_Hf(-1) + W_Hf(-3) → La_Hf–W_Hf(-4)", "binding_eV": {"HSE06": 0.02}}], "between_neutral_defects_in_HSE06": {"binding_eV": {"HSE06": 3.14}, "with_their_carriers_in_the_crystal": []}, "further_apart_in_r2SCAN": {"charge": 1, "about": "Some pairings beyond nearest neighbours, on the nearest pair's kinds of site, each relaxed once at its spin, with no search. A negative energy means that it's bound more strongly.", "pairings": [{"sites_apart_Å": 4.54, "energy_above_the_nearest_pair_eV": {"r2SCAN": 0.45}}]}}, "stable_charges_in_HSE06": [2, 1, 0, -1, -2, -4], "charge_transition_levels": [{"transition": "(+2/+1)", "above_valence_band_eV": {"HSE06": 0.4, "PBE0": 0.78, "r2SCAN": -0.18, "r2SCAN_in_the_large_cell": -0.1}, "below_conduction_band_in_HSE06_eV": 5.28}, {"transition": "(+1/0)", "above_valence_band_eV": {"HSE06": 3.09, "PBE0": 3.47, "r2SCAN": 2.5, "r2SCAN_in_the_large_cell": 2.49}, "below_conduction_band_in_HSE06_eV": 2.59}, {"transition": "(0/-1)", "above_valence_band_eV": {"HSE06": 3.73, "PBE0": 4.11, "r2SCAN": 3.06, "r2SCAN_in_the_large_cell": 3.05}, "below_conduction_band_in_HSE06_eV": 1.96}, {"transition": "(-1/-2)", "above_valence_band_eV": {"HSE06": 5.03, "PBE0": 5.43, "r2SCAN": 4.33, "r2SCAN_in_the_large_cell": 4.35}, "below_conduction_band_in_HSE06_eV": 0.66}, {"transition": "(-2/-4)", "above_valence_band_eV": {"HSE06": 5.54, "PBE0": 5.94, "r2SCAN": 4.67, "r2SCAN_in_the_large_cell": 4.7}, "below_conduction_band_in_HSE06_eV": 0.14}], "levels_of_metastable_charges_between": [{"transition": "(-3/-4)", "above_valence_band_eV": {"HSE06": 5.35, "r2SCAN": 4.52}, "below_conduction_band_in_HSE06_eV": 0.33}], "parts_alone": {"La_Hf": {"stable_charges_in_HSE06": [2, 1, 0, -1], "charge_transition_levels": [{"transition": "(+2/+1)", "above_valence_band_eV": {"HSE06": 0.21, "PBE0": 0.59}, "below_conduction_band_in_HSE06_eV": 5.48}, {"transition": "(+1/0)", "above_valence_band_eV": {"HSE06": 0.35, "PBE0": 0.73}, "below_conduction_band_in_HSE06_eV": 5.34}, {"transition": "(0/-1)", "above_valence_band_eV": {"HSE06": 0.74, "PBE0": 1.12, "r2SCAN": 0.15, "r2SCAN_in_the_large_cell": 0.17}, "below_conduction_band_in_HSE06_eV": 4.95}]}, "W_Hf": {"stable_charges_in_HSE06": [2, 1, 0, -1, -3], "charge_transition_levels": [{"transition": "(+2/+1)", "above_valence_band_eV": {"HSE06": 2.79, "PBE0": 3.16, "r2SCAN": 2.22, "r2SCAN_in_the_large_cell": 2.22}, "below_conduction_band_in_HSE06_eV": 2.9}, {"transition": "(+1/0)", "above_valence_band_eV": {"HSE06": 3.46, "PBE0": 3.85, "r2SCAN": 2.8, "r2SCAN_in_the_large_cell": 2.8}, "below_conduction_band_in_HSE06_eV": 2.22}, {"transition": "(0/-1)", "above_valence_band_eV": {"HSE06": 4.91, "PBE0": 5.31, "r2SCAN": 4.21, "r2SCAN_in_the_large_cell": 4.21}, "below_conduction_band_in_HSE06_eV": 0.78}, {"transition": "(-1/-3)", "above_valence_band_eV": {"HSE06": 5.53, "PBE0": 5.93, "r2SCAN": 4.78, "r2SCAN_in_the_large_cell": 4.81}, "below_conduction_band_in_HSE06_eV": 0.15}], "levels_of_metastable_charges_between": [{"transition": "(-2/-3)", "above_valence_band_eV": {"HSE06": 5.29, "PBE0": 5.68, "r2SCAN": 4.73, "r2SCAN_in_the_large_cell": 4.78}, "below_conduction_band_in_HSE06_eV": 0.4}]}}, "states": [{"method": "HSE06", "charge": 2, "stable_for_fermi_levels_eV": [0.0, 0.4], "net_spin_μB": 1, "structure": "One La lies on a 7-fold site of Hf, with 7 O at 2.30 to 2.42 Å. One W lies on a 7-fold site of Hf, with 7 O at 1.83 to 2.22 Å. Those two atoms are 3.99 Å apart. Its largest moments, in μB, are 0.50 on O and 0.45 on O.", "energy_eV": {"HSE06": 14806.964}, "of_which_Kumagai_Oba_correction_eV": 0.232, "nearest_atoms": ["La -1.40 -1.41 0.20", "W 1.40 1.41 -0.20", "O -0.11 0.43 -0.48", "O 0.30 2.76 0.43", "O 2.01 0.06 1.07", "O 2.87 2.38 -1.08", "O 0.73 1.96 -2.04", "O 2.47 2.39 1.40", "O 2.41 -0.17 -1.40", "O -2.31 -2.89 -1.31", "O -0.70 -0.61 2.29", "O 0.70 -2.36 0.64", "O -2.71 -2.94 1.49", "O -2.62 -0.17 -1.48", "O -3.13 -0.11 1.29", "O 2.57 -2.69 1.52"], "next_state_found": {"method": "HSE06", "higher_by_eV": {"HSE06": 0.15}, "net_spin_μB": 1, "structure": "One La lies on a 7-fold site of Hf, with 8 O at 2.21 to 3.24 Å. One W lies on a 7-fold site of Hf, with 7 O at 1.80 to 2.28 Å. Those two atoms are 3.38 Å apart. Its largest moments, in μB, are 0.63 on O and 0.31 on O."}}, {"method": "HSE06", "charge": 1, "stable_for_fermi_levels_eV": [0.4, 3.09], "net_spin_μB": 0, "structure": "One La lies on a 7-fold site of Hf, with 7 O at 2.24 to 2.48 Å. One W lies on a 7-fold site of Hf, with 7 O at 1.83 to 2.25 Å. Those two atoms are 3.38 Å apart.", "energy_eV": {"HSE06": 14807.367}, "of_which_Kumagai_Oba_correction_eV": 0.02, "nearest_atoms": ["La -1.21 -0.19 -1.16", "W 1.21 0.19 1.16", "O -0.27 -0.88 1.03", "O 0.08 1.57 1.75", "O 0.76 0.78 -0.60", "O 1.86 -1.22 2.42", "O 2.84 1.15 0.32", "O 2.24 1.14 2.71", "O -0.09 -2.01 -1.83", "O 2.23 -1.38 -0.07", "O -2.08 1.32 -2.64", "O -2.85 -1.48 0.02", "O -2.47 1.37 0.17", "O -2.48 -1.41 -2.83"], "next_state_found": {"method": "HSE06", "higher_by_eV": {"HSE06": 0.06}, "net_spin_μB": 0, "structure": "One La lies on a 7-fold site of Hf, with 7 O at 2.22 to 2.41 Å. One W lies on a 7-fold site of Hf, with 7 O at 1.82 to 2.19 Å. Those two atoms are 4.01 Å apart."}}, {"method": "HSE06", "charge": 0, "stable_for_fermi_levels_eV": [3.09, 3.73], "net_spin_μB": 1, "structure": "One La lies on a 7-fold site of Hf, with 7 O at 2.24 to 2.44 Å. One W lies on a 7-fold site of Hf, with 7 O at 1.92 to 2.22 Å. Those two atoms are 3.36 Å apart. Its largest moments, in μB, are 0.73 on W.", "energy_eV": {"HSE06": 14810.46}, "of_which_Kumagai_Oba_correction_eV": 0, "nearest_atoms": ["La -1.22 -0.19 -1.13", "W 1.22 0.19 1.13", "O 0.76 0.77 -0.63", "O -0.36 -0.92 1.03", "O 0.06 1.61 1.79", "O 1.82 -1.27 2.48", "O 2.27 1.15 2.69", "O 2.87 1.24 0.21", "O 2.25 -1.37 -0.06", "O -0.09 -2.00 -1.83", "O -2.07 1.33 -2.64", "O -2.89 -1.47 0.01", "O -2.49 1.39 0.18", "O -2.48 -1.40 -2.83"], "next_state_found": {"method": "HSE06", "higher_by_eV": {"HSE06": 0.08}, "net_spin_μB": 1, "structure": "One La lies on a 7-fold site of Hf, with 7 O at 2.22 to 2.41 Å. One W lies on a 7-fold site of Hf, with 7 O at 1.84 to 2.21 Å. Those two atoms are 4.01 Å apart. Its largest moments, in μB, are 0.74 on W."}}, {"method": "HSE06", "charge": -1, "stable_for_fermi_levels_eV": [3.73, 5.03], "net_spin_μB": 2, "structure": "One W lies on a 7-fold site of Hf, with 7 O at 1.97 to 2.21 Å. One La lies on a 7-fold site of Hf, with 7 O at 2.24 to 2.45 Å. Those two atoms are 3.36 Å apart. Its largest moments, in μB, are 1.46 on W.", "energy_eV": {"HSE06": 14814.187}, "of_which_Kumagai_Oba_correction_eV": 0.158, "nearest_atoms": ["W 1.24 -0.17 1.12", "La -1.24 0.17 -1.12", "O 0.66 -0.91 -0.62", "O -0.42 0.93 1.01", "O -0.02 -1.67 1.83", "O 2.29 -1.17 2.69", "O 1.82 1.32 2.55", "O 2.23 1.37 -0.07", "O 2.89 -1.28 0.15", "O -0.11 1.98 -1.84", "O -2.10 -1.35 -2.64", "O -2.95 1.45 0.00", "O -2.53 -1.41 0.18", "O -2.51 1.38 -2.83"], "next_state_found": {"method": "HSE06", "higher_by_eV": {"HSE06": 0.08}, "net_spin_μB": 2, "structure": "One La lies on a 7-fold site of Hf, with 7 O at 2.23 to 2.43 Å. One W lies on a 7-fold site of Hf, with 7 O at 1.93 to 2.20 Å. Those two atoms are 3.99 Å apart. Its largest moments, in μB, are 1.47 on W."}}, {"method": "HSE06", "charge": -2, "stable_for_fermi_levels_eV": [5.03, 5.54], "net_spin_μB": 3, "structure": "One La lies on a 7-fold site of Hf, with 7 O at 2.24 to 2.48 Å. One W lies on a 7-fold site of Hf, with 6 O at 2.03 to 2.19 Å. Those two atoms are 3.83 Å apart. Its largest moments, in μB, are 2.19 on W, 0.11 on O, 0.11 on O and 0.10 on O.", "energy_eV": {"HSE06": 14819.216}, "of_which_Kumagai_Oba_correction_eV": 0.476, "nearest_atoms": ["La -1.38 1.30 0.28", "W 1.38 -1.30 -0.28", "O 0.56 0.26 0.72", "O -0.44 -2.24 -0.36", "O 0.54 -0.41 -1.97", "O 2.51 -2.79 -1.33", "O 2.07 -2.59 1.34", "O 3.00 -0.06 -1.07", "O -0.32 3.16 -0.41", "O -2.32 -0.19 -1.22", "O -0.68 2.10 2.40", "O -2.73 -0.25 1.60", "O -3.16 2.60 1.41", "O -2.70 2.54 -1.40", "O 2.80 0.05 1.80"], "next_state_found": {"method": "HSE06", "higher_by_eV": {"HSE06": 0.33}, "net_spin_μB": 1, "structure": "One La lies on a 7-fold site of Hf, with 7 O at 2.24 to 2.47 Å. One W lies on a 7-fold site of Hf, with 7 O at 1.97 to 2.30 Å. Those two atoms are 3.35 Å apart. Its largest moments, in μB, are 0.76 on W."}}, {"method": "HSE06", "charge": -3, "stable_for_fermi_levels_eV": null, "net_spin_μB": 2, "structure": "One La lies 0.31 Å from a 7-fold site of Hf, with 8 O at 2.26 to 2.83 Å. One W lies 0.43 Å from a 7-fold site of Hf, with 6 O at 2.05 to 2.33 Å. Those two atoms are 3.74 Å apart. Its largest moments, in μB, are 1.69 on W.", "energy_eV": {"HSE06": 14824.947}, "of_which_Kumagai_Oba_correction_eV": 0.902}, {"method": "HSE06", "charge": -4, "stable_for_fermi_levels_eV": [5.54, 5.69], "net_spin_μB": 1, "structure": "One La lies 0.32 Å from a 7-fold site of Hf, with 8 O at 2.26 to 2.57 Å. One W lies 0.58 Å from a 7-fold site of Hf, with 6 O at 2.05 to 2.62 Å and 1 Hf at 2.73 Å. Those two atoms are 3.65 Å apart. Its largest moments, in μB, are 0.74 on W.", "energy_eV": {"HSE06": 14830.299}, "of_which_Kumagai_Oba_correction_eV": 1.562, "nearest_atoms": ["La -1.31 1.19 0.46", "W 1.31 -1.19 -0.46", "O 0.64 0.13 0.97", "O -0.43 -2.23 -0.09", "O 0.10 0.20 -1.45", "O 2.44 -2.84 -1.06", "O 3.12 -0.02 -0.82", "O -0.31 3.10 -0.21", "O -2.40 -0.24 -0.99", "O -0.65 2.06 2.58", "O -2.74 -0.29 1.81", "O -2.69 2.49 -1.20", "O -3.14 2.55 1.60", "O 2.09 -2.64 1.57", "Hf -0.92 -1.55 -1.98", "Hf 1.76 0.87 -2.39"], "next_state_found": {"method": "HSE06", "higher_by_eV": {"HSE06": 0.59}, "net_spin_μB": 1, "structure": "One W lies 0.52 Å from a 7-fold site of Hf, with 5 O at 1.99 to 2.15 Å and 1 Hf at 2.64 Å. One La lies 0.31 Å from a 7-fold site of Hf, with 8 O at 2.25 to 3.26 Å. Those two atoms are 3.43 Å apart. Its largest moments, in μB, are 0.85 on W."}}], "search": {"charges_tried": [-5, -4, -3, -2, -1, 0, 1, 2, 3], "r2SCAN_relaxations_in_the_small_cell": 553, "r2SCAN_relaxations_in_the_main_cell": 58, "HSE06_relaxations": 31}, "host_crystal": {"lattice": "relaxed in r²SCAN", "primitive_cell_Å": ["5.1140 0.0000 -0.0063", "0.0000 5.1815 0.0000", "-0.8642 0.0000 5.2243"], "atoms_Å": ["Hf 0.8923 0.2168 1.5230", "Hf 3.3574 4.9648 3.6950", "Hf 3.7896 2.8075 1.0828", "Hf 0.4602 2.3740 4.1351", "O -0.1845 3.8465 2.7241", "O 4.4343 1.3350 2.4938", "O 4.0022 1.2557 5.1060", "O 0.2476 3.9258 0.1120", "O 1.6318 0.8613 3.4243", "O 2.6180 4.3202 1.7937", "O 2.1859 3.4521 4.4058", "O 2.0639 1.7294 0.8121"], "static_permittivity_in_r2SCAN_xx_yy_zz": [19.8, 18.3, 15.0], "supercells": {"small": {"atoms": 96, "nearest_image_Å": 10.6}, "main": {"atoms": 144, "nearest_image_Å": 12.4, "matrix": [[-1, 2, -1], [1, 2, 1], [2, -1, -1]], "k_point": [0.23, -0.23, -0.208]}, "large": {"atoms": 288, "nearest_image_Å": 15.9}}}, "notes_on_the_results": {"notes_with_values_in_HSE06_unless_they_name_another_method": ["La_Hf–W_Hf(-4) has more electrons than such parts usually hold, near the conduction band, so some may be the host's own.", "La_Hf–W_Hf(-5) has a state in which atoms of the host have left their sites, which isn't counted, whether the host or a guest holds the further electrons. It would lie under the more positive charges for a Fermi level above 5.40 eV.", "La_Hf–W_Hf(+3) has a state in which atoms of the host have joined or left their sites to take the further holes, which isn't counted. It would lie under the less positive charges for a Fermi level below 0.31 eV.", "La_Hf(+1) has a state in which atoms of the host have joined or left their sites to take the further holes, which isn't counted. It would lie under the less positive charges for a Fermi level below 0.79 eV. The state that is given lies 0.49 eV above it.", "La_Hf(+2) has a state in which atoms of the host have joined or left their sites to take the further holes, which isn't counted. It would lie under the less positive charges for a Fermi level below 0.55 eV. The state that is given lies 0.54 eV above it.", "W_Hf(-3) has more electrons than such parts usually hold, near the conduction band, so some may be the host's own.", "W_Hf(-4) has a state in which atoms of the host have left their sites, which isn't counted, whether the host or a guest holds the further electrons. It would lie under the more positive charges for a Fermi level above 5.49 eV.", "In HSE06 the host traps a hole by itself, 0.10 eV from the band's edge, so a further one that a defect holds no more than 0.05 eV deeper isn't counted."]}, "run_times": ["search of many r²SCAN relaxations, four at a time, in the small cell, 12 runs (96 atoms): 2,021 to 7,886 s each on 16 vCPUs (AMD EPYC, Intel Xeon).", "r²SCAN relaxation, in the main cell, 60 runs: 79 to 693 s each on 8 vCPUs (AMD EPYC, Intel Xeon).", "HSE06 band edges, in the primitive cell (12 atoms): 17 s on 32 vCPUs (AMD EPYC).", "r²SCAN band edges, in the primitive cell, 2 runs (12 atoms): 8 to 42 s each on 32 vCPUs (AMD EPYC).", "HSE06 relaxation, in the main cell, 32 runs: 7 to 34 s each on one H100.", "r²SCAN relaxation, in the large cell: 94 s on 32 vCPUs (AMD EPYC).", "r²SCAN relaxation, in the large cell, 6 runs: 9 to 16 s each on one H100.", "PBE0 relaxation, in the main cell, 7 runs: 7 to 18 s each on one H100.", "PBE0 band edges, in the primitive cell (12 atoms): 15 s on 32 vCPUs (AMD EPYC)."]}